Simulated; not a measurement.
{"series": "The residual resistivity of Ru (hcp) with I on sites of Ru", "what_changes": "their number", "about": "These values are gathered from the members' own records, and the series may have further members that aren't given here. A pair of members is compared in the methods that have both. The methods disagree on it if two put it in opposite orders, each by more than any stated margin, and it's otherwise too close to tell if one is within that margin. Signs are counted likewise. A percentage is null where the mean size is within the margin. Agreement between methods doesn't show that they're right.", "quantities": [{"quantity": "the residual resistivity, in µΩ·cm", "methods_and_checks": ["The Kubo–Greenwood formula on plane-wave DFT in VASP, with our own extrapolation from an added scattering rate η to none, in three random supercells of about 200 sites, with their atoms at rest after relaxations by a learned potential and then PBEsol. The cells' scatter leaves a value unsure by several per cent or more, in all the methods alike, so close members' order is unsure. We didn't calculate whether a crystal would hold so much disorder. We compared about 680 of our results with about 3 defects for each 100 sites, in PBEsol, with the dilute limit by another method and program, which they needn't match exactly. In hosts with ample carriers, about 530 defects with no spin gave a median of 0.99 times that limit, with four fifths between 0.78 and 1.22 times, and all between 0.3 and 2.5. Another 70 weak scatterers, whose limit is under 5 µΩ·cm, gave 0.8 to 2.3 times, and 34 that were run with spin 0.2 to 1.9. In semimetals and other hosts with few carriers, 46 gave 0.1 to 3.3 times. That leaves out the cases that we call unresolved and ten whose guests lay in another place, and no larger amount was compared. The functionals share these errors, so their spread is no bound on them. This method narrowly passed its lab check on crystals. r²SCAN (or PBEsol, for three with moments) was off by a factor of 1.32 on average, where our limit for passing is 1.35, against the measured residual resistivities of 21 crystals with 2 to 26% of vacancies or solutes. It gave 0.6 to 1.3 times the measured value, but 3.5 times for one nitride whose perfect crystal is unstable. It put in the right order all ten pairs that differ only in amount, and whose measured values differ by over 20%. None had interstitials or exchanged atoms, and none was of NiAl, TiN, Ru, Mo, Rh or Ir."], "members": [{"member": "3.1 for each 100 of all its sites", "r²SCAN": 31.0, "PBEsol": 31.1, "LDA": 30.7}, {"member": "6.2 for each 100 of all its sites", "r²SCAN": 57.5, "PBEsol": 56.9, "LDA": 56.4}], "agreement": {"margin": 2.0, "all methods": {"on_each_member's_sign": {"agree": 2, "disagree": 0}, "on_each_pair's_order": {"agree": 1, "disagree": 0}}, "PBEsol against r²SCAN": {"on_each_member's_sign": {"agree": 2, "disagree": 0}, "on_each_pair's_order": {"agree": 1, "disagree": 0}, "mean_difference": -0.25, "mean_absolute_difference_as_percent_of_the_mean_size": 0.8, "mean_absolute_difference_in_changes_between_members_as_percent_of_their_mean_size": 2.6}, "LDA against r²SCAN": {"on_each_member's_sign": {"agree": 2, "disagree": 0}, "on_each_pair's_order": {"agree": 1, "disagree": 0}, "mean_difference": -0.7, "mean_absolute_difference_as_percent_of_the_mean_size": 1.6, "mean_absolute_difference_in_changes_between_members_as_percent_of_their_mean_size": 3.0}}}]}